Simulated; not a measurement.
{"formula": "Pb3O4", "space_group": "P4_2/mbc", "property": "elastic stiffness", "method": {"name": "r²SCAN, from the stresses under strains of about 1% with the atoms relaxed, at 0 K", "program": "dft", "known_error": "In our tests of r²SCAN on semiconductors and insulators without moments, the bulk modulus was typically 6% from the measured one (167 crystals), and the shear modulus 4%, mostly too high (57)."}, "notes": ["The constants are the independent ones, in Voigt's notation, with x along a and y in the plane of a and b.", "The values leave out spin–orbit coupling.", "The remaining notes are on the crystal's structure and ground state.", "The gap in r²SCAN is typically 20 to 30% too narrow, by our tests."], "caution": "Some of these results are doubtful; see the notes after them.", "values": {"bulk_modulus_GPa": null, "shear_modulus_GPa": null, "young_modulus_GPa": null, "poisson_ratio": null, "elastically_stable": null, "elastic_constants_GPa": {"C11": 49.2, "C12": 48.3, "C13": 30.8, "C33": 115, "C44": 16.1, "C66": 28.7}, "density_g_per_cm3": 8.67}, "measured": ["Measured: density 8.926 g/cm³ (minium, X-ray density).", "Measured: density 8.92 g/cm³ (tetragonal, 298 K).", "Measured: density 8.9 g/cm³ (minium, tetragonal)."], "structure": {"cell": {"a": 8.904, "c": 6.628}, "sites": [["Pb", "4d", 0, 0.5, 0.25], ["Pb", "8h", 0.1453, 0.1642, 0], ["O", "8g", 0.329, 0.829, 0.25], ["O", "8h", 0.0946, 0.6341, 0]], "relaxed_in": "r²SCAN", "starting_structure": "a measured one from the Crystallography Open Database"}, "ground_state": {"method": "r²SCAN", "program": "dft", "energy_above_hull_meV_per_atom": 0, "magnetic_order": "none"}, "notes_on_the_results": {"notes": ["Hill's mean would give a bulk modulus of 46.8 GPa and a shear modulus of 10.5 GPa. Those may be far off, and don't count as results, since a strain in the proportions ε₁ = 1, ε₂ = −1 costs too little to tell whether the crystal is mechanically stable."]}, "run_times": {"this_property": ["r²SCAN relaxation in a fixed cell for the elastic constants, 5 runs (28 atoms, 54 k-points): from 18 s (3 steps) to 51 s (6 steps) on 16 vCPUs (AMD EPYC), summing to 3.2 min."]}}